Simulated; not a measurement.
{"formula": "TiRhCuIn", "space_group": "F-43m", "property": "orbital make-up of the electronic states", "method": {"name": "r²SCAN, with Löwdin's projections of the states", "program": "our DFT code", "known_error": "In our tests on 61 crystals, our DFT code and VASP agreed within 0.05 eV on a centre and 1 point on a share nine times in ten, but another choice of orbitals often changes a share by 10 to 60% of itself, and typically moves a centre by 0.1 eV, or by 0.3 for an early metal's d and 0.7 for a metal's p."}, "notes": ["Our DFT code projects the states on free atoms' orbitals, made orthogonal by Löwdin's method, and our own script averages over energy, so counts and shares are approximate.", "A shell's centre is the mean energy of the middle 80% of its filled states, over all its element's atoms, and its marks are the means around their 10% and 90% points. Its count includes its share of the bonds, so a formally empty shell has one too.", "Energies are from the Fermi level, and states are counted down to −12 eV, or −17 for Ti 3d, In 5s and In 5p. A shell may have gaps between its marks, so its centre is a mean and needn't be a level. Weight in a distant band can pull a mark far out, and the centre too.", "Densities of states are of both spins, and are converged to about 5%, except beside narrow peaks and in dips. Those at the Fermi level are averaged over about 0.1 eV, so beside a steep edge they take in its tail.", "The rest of the states lies in shells that aren't named, such as most elements' outer s, or in no orbital, as between the atoms. Most metals' empty p shells aren't projected on, so their neighbours' counts and shares take in part of that weight.", "These states are calculated without spin–orbit coupling, which would split In 5p."], "structure": {"cell": {"a": 6.26}, "sites": [["Ti", "4a", 0, 0, 0], ["Rh", "4c", 0.25, 0.25, 0.25], ["Cu", "4d", 0.75, 0.75, 0.75], ["In", "4b", 0.5, 0.5, 0.5]], "relaxed_in": "r²SCAN", "starting_structure": "a calculated one from the Open Quantum Materials Database"}, "values": {"filled_shells": {"Ti 3d": {"electrons_per_atom": 2.8, "centre_eV": -2.01, "lower_mark_eV": -4.7, "upper_mark_eV": -0.2}, "Rh 4d": {"electrons_per_atom": 8.4, "centre_eV": -2.72, "lower_mark_eV": -4.4, "upper_mark_eV": -1.3}, "Cu 3d": {"electrons_per_atom": 9.7, "centre_eV": -3.37, "lower_mark_eV": -4.1, "upper_mark_eV": -2.3}, "In 5s": {"electrons_per_atom": 1.2, "centre_eV": -6.73, "lower_mark_eV": -8.4, "upper_mark_eV": -2.4}, "In 5p": {"electrons_per_atom": 2.6, "centre_eV": -3.3, "lower_mark_eV": -5.8, "upper_mark_eV": -0.5}}, "states_at_the_fermi_level_per_eV_per_atom": 0.78, "mean_states_per_eV_per_atom_in_ranges_from_the_fermi_level": {"−1.5 to 0 eV": 0.57, "−0.3 to 0 eV": 0.75, "0 to 0.3 eV": 0.81, "0 to 1.5 eV": 0.88}, "shares_at_the_fermi_level_percent": {"Ti 3d": 55, "Rh 4d": 15, "In 5p": 14, "Cu 3d": 9, "In 5s": 1, "the rest": 6}, "states_at_the_fermi_level_per_eV_per_atom_of_its_element": {"Ti 3d": 1.73, "Rh 4d": 0.48, "Cu 3d": 0.28, "In 5s": 0.03, "In 5p": 0.43}}, "ground_state": {"method": "r²SCAN", "program": "our DFT code", "energy_above_hull_meV_per_atom": 53, "magnetic_order": "none"}, "notes_on_the_results": {"notes": ["Within 1.5 eV of the Fermi level the density of states, per eV and atom and averaged over about 0.1 eV, is highest (2.44) at +1.40 eV. Within 1.5 eV of the Fermi level it is lowest (0.14) at +0.45 eV."]}, "run_times": {"this_property": ["Our DFT code, r²SCAN single point with density of states (4 atoms, 10×10×10 k-mesh, 18×18×18 k-mesh for the density of states): 23 s on 4 vCPUs (AMD EPYC)."]}}